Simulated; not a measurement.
{"formula": "Zr2Mo3Mn", "space_group": "R-3m", "property": "electric field gradients and quadrupole couplings", "method": {"name": "r²SCAN", "program": "dft", "known_error": "In our tests on 74 crystals, none a known magnet or with a U, 83 quadrupole couplings lay typically 10% from the measured ones, but small ones can be far off, and in four salts with nearly degenerate d orbitals Fe's Mössbauer splittings were mostly 1.6 to 3 times too large."}, "notes": ["The gradients are for atoms at rest. Vzz is the tensor's principal value of largest size. A coupling is the size of eQVzz/h, for the isotope's tabulated quadrupole moment Q (Stone, IAEA, INDC(NDS)-0833, 2021).", "The gradients are those of the magnetic state, whose order, uneven filling of the orbitals or slight distortion can give a site a gradient or an asymmetry that the structure's symmetry forbids. Where it makes a site's atoms differ, the largest is given. An NQR line leaves out the hyperfine field of that order, which would split it.", "The remaining notes are on the crystal's structure and ground state.", "r²SCAN can give a metal moments that are too large, or that the real one lacks, and can choose the wrong order."], "caution": "Some of these results are doubtful; see the notes after them.", "values": {"sites": {"Zr": {"Vzz_1e21_V_per_m2": -2.71, "asymmetry": 0.0, "isotope": "91Zr", "quadrupole_coupling_size_MHz": 11.5, "highest_NQR_line_MHz": 3.46}, "Mo": {"Vzz_1e21_V_per_m2": -3.72, "asymmetry": 0.62, "isotope": "95Mo", "quadrupole_coupling_size_MHz": 1.98, "highest_NQR_line_MHz": 0.558}, "Mn": {"Vzz_1e21_V_per_m2": -3.02, "asymmetry": 0.0, "Vzz_axis": "along c", "isotope": "55Mn", "quadrupole_coupling_size_MHz": 24.1, "highest_NQR_line_MHz": 7.24}}}, "structure": {"cell": {"a": 5.256, "c": 13.33}, "sites": [["Zr", "6c", 0, 0, 0.375], ["Mo", "9d", 0.5, 0, 0.5], ["Mn", "3a", 0, 0, 0]], "relaxed_in": "r²SCAN", "starting_structure": "a calculated one from the Alexandria database"}, "ground_state": {"method": "r²SCAN", "program": "dft", "energy_above_hull_meV_per_atom": 25, "magnetic_order": "antiferromagnetic"}, "notes_on_the_results": {"notes": ["By Löwdin's projections, Mn's d orbitals hold 5.60 electrons, and dxy + dx²−y² − (dxz + dyz)/2 − dz² is −0.04, with z along the axis of Vzz. These counts move charge from anions to cations, so they compare only between sites with like neighbours, and to about 0.03 electron. A positive imbalance makes Vzz more positive, but uneven p orbitals, which aren't counted, often outweigh it.", "At Zr and Mo, a coarser mesh of k-points may change the gradient by up to a quarter, or by 0.04 × 10²¹ V/m² where it is small."]}, "run_times": {"this_property": ["r²SCAN single point with electric field gradients, 2 runs (12 atoms, spin-polarised): 17 s (500 k-points) and 21 s (864 k-points) on 16 vCPUs (AMD EPYC).", "r²SCAN single point (12 atoms, 500 k-points, spin-polarised): 23 s on 16 vCPUs (AMD EPYC).", "Together these used 16 vCPU-minutes."]}}